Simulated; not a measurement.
{"property": "core-level binding energies and their shifts (XPS)", "surface": "Si(100)-(2×1), with one H on each dimer atom", "species": "H2O2 (hydrogen peroxide), after a reaction on the surface. It is split into O (bonded to the surface's Si) and H2O (with no bond to the surface). Within the adsorbate 1 O–O and 1 O–H bonds opened and 1 O–H bond formed. Within the slab 1 Si–Si bond opened.", "structure_from": "r²SCAN+rVV10 in our DFT code relaxed it, after a search with a learned potential. That search was for the whole adsorbate and met this product on the way, so other products may lie lower, and the barrier to it wasn't calculated. In that functional it lies at -5.41 eV from the clean slab and the free adsorbate.", "series": ["Core levels of the products of the adsorption of oxidants on Si(100)-(2×1), with one H on each dimer atom, changing the oxidant", "Core levels of the products of the adsorption of H2O2 on H-ended Si, changing the face", "Core levels of the products of the adsorption of H2O2 on the metals, nitrides and oxides that meet in selective deposition, changing the surface", "Core levels of the products of the adsorption of H2O2 on Si(100), changing how the surface is ended"], "slab": "The slab was cut from the bulk crystal, with 7 atomic layers and an H-capped back. The lowest 2 layers and their H are held. Here its cell has 56 Si, 26 H and 2 O in all, on 1.18 nm², which makes 0.85 of the added species per nm². This is the flat monohydride, whereas a wafer that was last cleaned in HF is rougher and richer in H.", "definition": "A binding energy is the energy that takes one electron out of that atom's core shell, with the other electrons relaxed and the nuclei held, as in the main line of an X-ray photoelectron spectrum (XPS). It counts from the clean face's vacuum level, with the substrate's own lines held where they are on the clean face, as spectra are aligned in practice. A measured spectrum counts from the sample's Fermi level, and so lies several eV lower, so it's the distances between the lines here, the substrate's included, that compare with one. A shift is this line less the other, so that a positive one is a higher binding energy. Its initial-state part is the change in the depth of the shell's Kohn–Sham level without a hole, and its final-state part is the rest, which is negative where the hole is better screened. Satellites, multiplets and vibrations are left out.", "method": "Plane-wave PAW DFT in VASP 6.6.1, in r²SCAN, HSE06 and PBEsol, all on that one structure, with a cutoff of 450 eV, real-space projectors, Gaussian smearing of 0.05 eV, a shifted 2×2 mesh, and the Coulomb kernel cut off across the vacuum. The PAW files are Si_GW, H and O. Each energy is the difference of two self-consistent total energies, with and without the hole (ΔSCF). The hole is spherical and has no spin, and the rest of the core is frozen. The runs have no spin. The electron leaves the slab. Our own classical correction turns the thin slab, with a hole in every cell, into a thick solid with one hole. It treats the hole as a charge in a layered dielectric (after Komsa and Pasquarello, Phys. Rev. Lett. 110, 095505, 2013), whose permittivity is the slab's own answer to a field in r²SCAN. With a hole the bands' fillings are held, with few or no empty bands, so VASP's warnings of too few bands and of their order are expected. The energy is minimised until a step gains under 3 meV, or for at most 16 steps (twice, if those still gain over 30), in PBEsol from the ground state's orbitals, and then in each other functional from the last one's. That aims at the state which grows out of the ground state, though where the hole pulls an empty level down, electrons can drift into it. HSE06 took one point of that mesh, plus r²SCAN's change from there to the whole mesh. Charges are Bader's, from critic2, and count the hole's own. They're only a rough guide to a shift, since a hole makes its atom's basin swell, and the border between two atoms of one element moves easily. So a species' gain of Bader electrons overstates what the hole draws from the slab, most of all where its atom is bonded to the surface. A bond here is a distance within about 0.4 Å of the sum of two covalent radii.", "scale": "The calculation gives only differences, so each functional is made to match one measured line of each element, which no shift depends on: O 1s at 539.9 eV in H2O gas (as given by Ozaki et al., 2016); Si 2p3/2 at 107.1 eV in SiH4 gas (our estimate from the 107.3 eV that Ozaki et al., 2016 give for Si 2p, which we take for the doublet's centre).", "known_errors": "Our lab check was on bare and ended faces of Si, Ge, diamond and SiC, small organic molecules on Si and Ge, and bare III–V faces. r²SCAN missed 31 measured shifts between two lines of one element in one sample by 0.12 eV on average, or 25% of their mean size (HSE06 by 0.12 eV and PBEsol by 0.14 eV), and by 0.6 at most, and had the right sign in 24 of the 25 of 0.2 eV or more. It missed 6 distances between lines of unlike elements by 0.17 eV on average, or 0.06% (HSE06 by 0.16 eV and PBEsol by 0.24 eV), and by 0.3 at most. In a change of those from one species or surface to another it missed by 0.23 eV, or 25% of the changes' mean size. That met our own marks. On the molecules by which we chose the PAW files, r²SCAN's shifts differed on average from those of all-electron PySCF, whose whole core relaxes, by 0.03 eV for O (2%; 8 molecules; 0.05 eV in the final-state part alone) and 0.18 eV for Si (7%; 6 molecules; 0.11 eV in the final-state part alone). In tests on a few insulators and semiconductors, a line moved by 0.03 eV on average and 0.16 at most with the holes twice as far apart, at the same coverage (21 holes, in PBEsol); by 0.03 eV on average and 0.10 at most with a thicker slab (9 holes, in PBEsol); by 0.01 eV on average and 0.08 at most with a finer k-mesh (15 holes, in PBEsol); by 0.03 eV on average and 0.13 at most with a cutoff of 600 eV and exact projectors (9 holes, in r²SCAN). No shift of a surface species from a free molecule was checked against measurements, and such a one also has the error of the face's vacuum level. The lines are for this coverage, and include the field of the species in the other cells. In three PBEsol tests outside metals, a quarter of the coverage moved a line by 0.14 to 0.37 eV, or 14 to 27% of the species' change to the vacuum level. A line also depends on its structure: bonds 0.02 Å shorter moved one molecule's Hf 4f by 0.22 eV.", "substrate": {"about": "Its own lines are of a hole on one atom near the clean slab's middle, which is only 4 Å under its outermost atoms, moved by their initial-state shifts to the mean of that element's atoms there.", "binding_energy_eV": {"Si 2p3/2": {"r²SCAN": 103.85, "HSE06": 103.91, "PBEsol": 103.99}}, "standard_deviation_of_those_atoms'_levels_in_r²SCAN_eV": {"Si": 0.17}, "electronic_permittivity_in_the_slab's_middle_in_r²SCAN": 11.1, "change_of_the_vacuum_level_from_the_clean_face's_in_r²SCAN_eV": -0.06}, "lines": [{"line": "O 1s", "atom": "O1", "which_is": "O, bonded to 2 Si of the surface", "atoms_like_it_with_itself": 1, "bond_lengths_ang": {"surface Si": [1.67, 1.67]}, "hydrogen_bonds": ["accepted from O, 1.96 Å from the H"], "height_over_the_clean_face's_outermost_heavy_atom_ang": 0.7, "binding_energy_eV": {"r²SCAN": 536.19, "HSE06": 536.1, "PBEsol": 536.23}, "shifts": [{"from": "free H2O2's O bonded to H and O", "eV": {"r²SCAN": -4.69, "HSE06": -4.79, "PBEsol": -4.74}, "initial-state_part_in_r²SCAN_eV": -1.12, "final-state_part_in_r²SCAN_eV": -3.57}], "in_r²SCAN": {"bader_charge_without_and_with_the_hole_e": [-1.63, -0.96], "species'_gain_of_bader_electrons_with_the_hole": 0.3, "correction_for_the_hole's_images_already_included_eV": 2.42}}, {"line": "O 1s", "atom": "O2", "which_is": "O in H2O (which has no bond to the surface), bonded to 2 H", "atoms_like_it_with_itself": 1, "bond_lengths_ang": {"H": [0.96, 0.97]}, "hydrogen_bonds": ["donated to O, 1.96 Å from the H"], "height_over_the_clean_face's_outermost_heavy_atom_ang": 2.7, "binding_energy_eV": {"r²SCAN": 537.71, "HSE06": 537.67, "PBEsol": 537.62}, "shifts": [{"from": "free H2O2's O bonded to H and O", "eV": {"r²SCAN": -3.17, "HSE06": -3.22, "PBEsol": -3.35}, "initial-state_part_in_r²SCAN_eV": -1.8, "final-state_part_in_r²SCAN_eV": -1.37}], "in_r²SCAN": {"bader_charge_without_and_with_the_hole_e": [-1.25, -0.87], "species'_gain_of_bader_electrons_with_the_hole": 0.11, "correction_for_the_hole's_images_already_included_eV": 3.01}}, {"line": "Si 2p3/2", "atom": "Si3", "which_is": "surface Si bonded to H and 2 Si, and to O of the species", "atoms_like_it_with_itself": 2, "bond_lengths_ang": {"H": [1.49], "Si": [2.35, 2.35], "species O": [1.67]}, "height_over_the_clean_face's_outermost_heavy_atom_ang": 0.1, "binding_energy_eV": {"r²SCAN": 105.1, "HSE06": 105.13, "PBEsol": 105.09}, "shifts": [{"from": "the substrate's own line", "eV": {"r²SCAN": 1.25, "HSE06": 1.22, "PBEsol": 1.1}, "initial-state_part_in_r²SCAN_eV": 0.59, "final-state_part_in_r²SCAN_eV": 0.66}], "in_r²SCAN": {"bader_charge_without_and_with_the_hole_e": [1.48, 0.49], "correction_for_the_hole's_images_already_included_eV": 2.35}}], "agreement_of_the_functionals": {"shifts_whose_sign_they_agree_on": 3, "shifts_whose_sign_they_disagree_on": 0, "their_mean_span": "0.14 eV, or 5% of the shifts' mean size"}, "clean_face's_top_atoms'_binding_energies_in_r²SCAN_eV": ["Si bonded to H and 3 Si, 0.0 Å deep: 104.12", "Si bonded to 4 Si, 1.2 Å deep: 103.87"], "structure": {"about": "In Å, with z along the outward normal. The atoms with lines are numbered, and the rest of the species and the slab's nearest atoms follow.", "cell_ang": [[10.872, 0.0, 0.0], [0.0, 10.872, 0.0], [0.0, 0.0, 23.0]], "atoms": ["O1 0.00 0.00 0.00", "O2 1.43 1.40 2.03", "Si3 1.12 -1.08 -0.60", "H 0.79 0.83 1.59", "H 0.96 1.77 2.78", "H 1.74 -1.72 0.59", "Si -1.08 1.12 -0.60", "Si -0.04 -2.65 -1.91", "Si 2.70 0.10 -1.89", "H -1.71 1.74 0.59", "H 4.02 1.53 0.72", "H 1.52 4.05 0.71", "Si -2.66 -0.04 -1.91", "Si 0.09 2.70 -1.89", "Si 3.60 1.90 -0.66", "Si 1.90 3.61 -0.66"]}, "run_times": ["the ground state of a slab in VASP, in PBEsol and then r²SCAN, with its answer to a field (84 atoms): 556 s on 16 vCPUs (AMD EPYC).", "the ground state of a slab in VASP, in PBEsol and then r²SCAN and then HSE06 (84 atoms): 665 s on 16 vCPUs (AMD EPYC).", "a core hole of a slab in VASP, in PBEsol and then r²SCAN, 3 runs (84 atoms): 177 to 369 s each on 16 vCPUs (AMD EPYC, Intel Xeon).", "a core hole of a slab in VASP, in PBEsol and then r²SCAN and then HSE06, 3 runs (84 atoms): 246 to 399 s each on 16 vCPUs (AMD EPYC)."]}